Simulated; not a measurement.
{"series": "Ru(0001) | about 28 O atoms per nm² | another conductor", "what_changes": "that conductor, and with it the match of the lattices", "about": "These values are gathered from the members' own records, and the series may have further members that aren't given here. A pair of members is compared in the methods that have both. The methods disagree on it if two put it in opposite orders, each by more than any stated margin, and it's otherwise too close to tell if one is within that margin. Signs are counted likewise. A percentage is null where the mean size is within the margin. Agreement between methods doesn't show that they're right.", "quantities": [{"quantity": "the specific resistance at 300 K, in fΩ m²", "methods_and_checks": ["Landauer transmission at zero bias between perfect leads, by plane-wave DFT, with every method on one structure. The value is 1/G − (1/G₁ + 1/G₂)/2, where G₁ and G₂ are the ballistic conductances of the two leads alone. A join with foreign atoms is in the lowest form that was found with the conductors' faces free to rearrange, and not as a process would leave it. Leads of one conductor are aligned or twinned, so their clean join has no ordinary grain boundary and little or no resistance, whereas two conductors' has its own. Its values can differ twofold between nearly tied forms, or between repeats. This method missed its lab check. On sharp joins of 27 pairs of elemental metals, the main method differed from the resistances measured in cold, mostly sputtered multilayers by a factor of 1.8 on average, with 16 too high, and several off by over threefold. A magnet counted by a quarter of the sum of its two spins' resistances. Without the 4 pairs that mix most in those samples the mean factor was 1.6. Where two pairs' measurements differ by over 75%, it ordered them rightly 83% of the time. Through a layer of h-BN it was many orders of magnitude under the one measurement, whose transferred sheet may not have been in clean contact. We found no usable measurement for a conducting liner, a residue or a compound's join."], "members": [{"member": "Mo(110)", "note": "It has 29.0 per nm². 14:15 cells of Mo:Ru, with their closest rows 11° apart and strains of up to 1.4%. From the bottom up, the repeat's layers of atoms around the O are 14 Mo / 14 Mo / 3 O / 10 Mo / 11 O + 4 Mo (over 1.4 Å) / 14 O / 14 Mo + 1 Ru / 15 Ru, with 2.3, 1.2, 1.0, 1.5, 2.3, 1.3 and 2.2 Å between their mean heights. The plane there that the fewest bonds between the leads' atoms cross has 5% as many as in the lower crystal, counting a bond as fading from 2.77 to 3.1 Å. r²SCAN's resistance is with spin, and with moments of up to 1.5 μB at or near the join. Without spin the same structure has 7.38 fΩ m² (56% less). PBEsol kept moments too, so the value without spin needn't be the truer one. In PBEsol and LDA: some or all of the moments that the run started with faded. The largest moment between the leads is 1.5 μB in r²SCAN, 0.6 μB in PBEsol and 0.0 μB in LDA. Other forms, in r²SCAN: 19.5 (0.06 J/m² higher) and 18.7 (0.07 J/m² higher).", "r²SCAN": 16.7, "PBEsol": 7.44, "LDA": 6.29}, {"member": "Ru(0001)", "note": "It has 28.1 per nm². From the bottom up, the repeat's layers of atoms around the O are 9 Ru / 9 Ru / 7 O / 9 O / 9 Ru / 9 Ru, with 2.2, 1.2, 2.7, 1.2 and 2.2 Å between their mean heights. One plane there is crossed by no bond of under 3.04 Å between the leads' atoms. In r²SCAN, PBEsol and LAK: under 1% of the channels pass, so this is tunnelling, for which the method gives only trends and orders of magnitude. Other forms, in r²SCAN: 301 (0.02 J/m² higher) and 89.5 (0.03 J/m² higher).", "r²SCAN": 257.0, "PBEsol": 223.0, "LAK": 241.0}], "agreement": {"margin": 0.02, "all methods": {"on_each_member's_sign": {"agree": 2, "disagree": 0}, "on_each_pair's_order": {"agree": 1, "disagree": 0}}, "PBEsol against r²SCAN": {"on_each_member's_sign": {"agree": 2, "disagree": 0}, "on_each_pair's_order": {"agree": 1, "disagree": 0}, "mean_difference": -21.6, "mean_absolute_difference_as_percent_of_the_mean_size": 15.8, "mean_absolute_difference_in_changes_between_members_as_percent_of_their_mean_size": 10.3}}}, {"quantity": "the least work of separation that was found, with the foreign atoms free to take either face, in J/m²", "methods_and_checks": ["Plane-wave DFT, at 0 K, with the other methods as single points. A join with foreign atoms is in the lowest form that was found with the conductors' faces free to rearrange, and not as a process would leave it. Leads of one conductor are aligned or twinned, so their clean join has no ordinary grain boundary and little or no resistance, whereas two conductors' has its own. Its values can differ twofold between nearly tied forms, or between repeats. The work of separation is the least that was found for a cut at the join, with the foreign atoms free to take any place on either face, so a fast crack may need more. The leads' atoms only relax after each such move, though that can rebuild a face. None comes from or goes to the bulk on parting, so the faces keep any vacancies of the join. Works of adhesion missed our lab check, on 12 similar pairs, nearly all with Cu. Clean cells at 0 K differed from the measurements, most of which were made hot, by 99% of their size on average (10 too high)."], "members": [{"member": "Mo(110)", "note": "It has 29.0 per nm². 14:15 cells of Mo:Ru, with their closest rows 11° apart and strains of up to 1.4%. From the bottom up, the repeat's layers of atoms around the O are 14 Mo / 14 Mo / 3 O / 10 Mo / 11 O + 4 Mo (over 1.4 Å) / 14 O / 14 Mo + 1 Ru / 15 Ru, with 2.3, 1.2, 1.0, 1.5, 2.3, 1.3 and 2.2 Å between their mean heights. The plane there that the fewest bonds between the leads' atoms cross has 5% as many as in the lower crystal, counting a bond as fading from 2.77 to 3.1 Å. On parting, 2 Mo of the leads moved by over 1 Å (up to 2.5), and the work includes whatever that rebuilding gains. A small or negative work, as in RPBE, is unsure, since these methods have no long-range dispersion and only r²SCAN relaxed the gap. A negative one can mean that the rearranged halves lie lower, or that the faces repel at that gap in that method.", "r²SCAN": 0.84, "PBEsol": 0.64, "RPBE": -0.06}, {"member": "Ru(0001)", "note": "It has 28.1 per nm². From the bottom up, the repeat's layers of atoms around the O are 9 Ru / 9 Ru / 7 O / 9 O / 9 Ru / 9 Ru, with 2.2, 1.2, 2.7, 1.2 and 2.2 Å between their mean heights. One plane there is crossed by no bond of under 3.04 Å between the leads' atoms. A small or negative work, as in r²SCAN, PBEsol and RPBE, is unsure, since these methods have no long-range dispersion and only r²SCAN relaxed the gap. A negative one can mean that the rearranged halves lie lower, or that the faces repel at that gap in that method.", "r²SCAN": 0.07, "PBEsol": -0.0, "RPBE": -0.09}], "agreement": {"margin": 0.05, "all methods": {"on_each_member's_sign": {"agree": 0, "disagree": 2}, "on_each_pair's_order": {"agree": 0, "disagree": 0, "too_close_to_tell": 1}}, "PBEsol against r²SCAN": {"on_each_member's_sign": {"agree": 1, "disagree": 0, "too_close_to_tell": 1}, "on_each_pair's_order": {"agree": 1, "disagree": 0}, "mean_difference": -0.135, "mean_absolute_difference_as_percent_of_the_mean_size": 29.7, "mean_absolute_difference_in_changes_between_members_as_percent_of_their_mean_size": 16.9}, "RPBE against r²SCAN": {"on_each_member's_sign": {"agree": 0, "disagree": 2}, "on_each_pair's_order": {"agree": 0, "disagree": 0, "too_close_to_tell": 1}, "mean_difference": -0.53, "mean_absolute_difference_as_percent_of_the_mean_size": 116.5, "mean_absolute_difference_in_changes_between_members_as_percent_of_their_mean_size": 96.1}}}]}